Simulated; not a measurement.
{"formula": "LiCo5Se8", "space_group": "F-43m", "property": "orbital make-up of the electronic states", "method": {"name": "r²SCAN, with Löwdin's projections of the states", "program": "our DFT code", "known_error": "In our tests on 61 crystals, our DFT code and VASP agreed within 0.05 eV on a centre and 1 point on a share nine times in ten, but another choice of orbitals often changes a share by 10 to 60% of itself, and typically moves a centre by 0.1 eV, or by 0.3 for an early metal's d and 0.7 for a metal's p."}, "notes": ["Our DFT code projects the states on free atoms' orbitals, made orthogonal by Löwdin's method, and our own script averages over energy, so counts and shares are approximate.", "A shell's centre is the mean energy of the middle 80% of its filled states, over all its element's atoms, and its marks are the means around their 10% and 90% points. Its count includes its share of the bonds, so a formally empty shell has one too.", "Energies are from the Fermi level, and states are counted down to −12 eV, or −17 for Se 4p. A shell may have gaps between its marks, so its centre is a mean and needn't be a level. Weight in a distant band can pull a mark far out, and the centre too.", "Densities of states are of both spins, and are converged to about 5%, except beside narrow peaks and in dips. Those at the Fermi level are averaged over about 0.1 eV, so beside a steep edge they take in its tail.", "The rest of the states lies in shells that aren't named, such as most elements' outer s, or in no orbital, as between the atoms. Most metals' empty p shells aren't projected on, so their neighbours' counts and shares take in part of that weight.", "These states are calculated without spin–orbit coupling, which would split Se 4p.", "The remaining notes are on the crystal's structure and ground state.", "Without a U, r²SCAN can turn an insulating sulfide or selenide with moments into a metal, as r²SCAN did GaV₄S₈ in our tests, though most such metals had no gap in HSE06 either.", "r²SCAN can give a metal moments that are too large, or that the real one lacks, and can choose the wrong order."], "caution": "The crystal's structure or ground state is in some doubt; see the notes after the results.", "structure": {"cell": {"a": 10.033}, "sites": [["Li", "4a", 0, 0, 0], ["Co", "4c", 0.25, 0.25, 0.25], ["Co", "16e", 0.6269, 0.6269, 0.6269], ["Se", "16e", 0.3862, 0.3862, 0.3862], ["Se", "16e", 0.8603, 0.8603, 0.8603]], "relaxed_in": "r²SCAN", "starting_structure": "a calculated one, made by putting other elements into a structure from the Materials Project or the Crystallography Open Database and relaxing it with the learned potential PET-OMat"}, "values": {"filled_shells": {"Co 3d": {"electrons_per_atom": 7.7, "centre_eV": -1.77, "lower_mark_eV": -3.9, "upper_mark_eV": -0.7}, "Se 4p": {"electrons_per_atom": 4.5, "centre_eV": -3.47, "lower_mark_eV": -5.6, "upper_mark_eV": -1.0}}, "states_at_the_fermi_level_per_eV_per_atom": 0.31, "mean_states_per_eV_per_atom_in_ranges_from_the_fermi_level": {"−1.5 to 0 eV": 1.29, "−0.3 to 0 eV": 0.49, "0 to 0.3 eV": 0.19, "0 to 1.5 eV": 0.36}, "shares_at_the_fermi_level_percent": {"Se 4p": 58, "Co 3d": 39, "the rest": 3}, "states_at_the_fermi_level_per_eV_per_atom_of_its_element": {"Co 3d": 0.34, "Se 4p": 0.31}}, "ground_state": {"method": "r²SCAN", "program": "our DFT code", "energy_above_hull_meV_per_atom": 18, "magnetic_order": "ferromagnetic"}, "notes_on_the_results": {"notes": ["Within 1.5 eV of the Fermi level the density of states, per eV and atom and averaged over about 0.1 eV, is highest (3.35) at −1.05 eV. It stays above half of that from −1.23 to −0.88 eV. Within 1.5 eV of the Fermi level it is lowest (0.071) at +0.45 eV.", "The remaining notes are on the crystal's structure and ground state.", "The Co ions lie on a symmetry axis and, by a rough count from the net moment, may have their d level partly filled. Uniform strains that split it led to no clearly lower state, but no run started from a Jahn–Teller distortion that alternates from ion to ion. So r²SCAN could have missed a gap that needs such a distortion, or an order of the orbitals or charges."]}, "run_times": {"this_property": ["Our DFT code, r²SCAN single point with density of states, 2 runs (14 atoms, 12×12×12 k-mesh for the density of states, spin-polarised): 1.7 min (6×6×6 k-mesh) and 2.9 min (9×9×9 k-mesh) on 16 vCPUs (Intel Xeon)."]}}